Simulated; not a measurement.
{"material": "Pb on Ga₂AsSb(110)", "family": "semiconductors under one contact", "design": {"semiconductor": "Ga2AsSb", "face": "(110)", "contact": "Pb"}, "name": "Pb on Ga₂AsSb(110)", "semiconductor": "Ga2AsSb", "semiconductor_face": "(110)", "contact": "Pb", "contact_structure": "fcc", "contact_space_group": "Fm-3m", "spin": "none, so any magnetic order is left out", "terminating_element": null, "segregated_element": null, "method": "Periodic cells of alternating semiconductor and contact, each with two interfaces and its own orientation of the contact, which takes the strain. The learned potential PET-MAD chose each cell's endings and arrangement. Our DFT code then relaxed all but the semiconductor's middle in r²SCAN (PAW, 480 eV). A barrier joins r²SCAN's Fermi level to the bulk's HSE06 band edges through the electrostatic potential in that middle, with spin–orbit coupling in the valence edge. It and the interface energy are means of the cell's two interfaces. The interface energy is against the bulk semiconductor and the strained contact, whose strain energy is the learned potential's, at the chemical potentials given, which are in the middle of any range that is left free, and against the pure element for any added atoms. That with no reservoir has each cell at the potentials that favour it least, of those that the two crystals allow with the difference between the two mixed elements held as given. A relaxation has settled once its forces are under 0.12 eV/Å and the next step promises under 0.03 eV, or once they are under 0.35 eV/Å and two steps have gained under 0.03 eV.", "check_against_measurements": {"summary": "The calculated electron barriers were compared with 84 published values, for cleanly laid metals and a few silicides on 16 semiconductors, and their difference between two semiconductors under one contact was 0.42 eV off (root mean square), or 0.38 eV without two partly finished cases. Diamond, SiC, GaN and ZnO were then set aside, as their barriers had been 0.6 to 1.2 eV off in separate checks of changing the contact, and on the other eleven it was 0.30 eV off, against 0.58 eV for predicting none, with barriers that were 0.16 eV too low on average, and nearly 0.4 eV on ZnS, ZnTe and CdTe. The difference between two contacts on one III–V crystal was worse than predicting none, and so was that between two nitrides or other such compounds on Si or Ge. On Ge, counting a later comparison, six of the seven contacts that were calculated under 0.35 eV measure 0.49 to 0.60. The ordered alloys, InAs, GaSb, AlSb, AlP, BP, BAs, BeTe, CdSe, the polar faces of CdS, compound contacts on any of these but Si and Ge, hole barriers, interface energies and the effect of changing the face are unchecked.", "properties": {"electron barrier": {"bar": "missed, with an error in a change of 0.42 eV, against a bar of 0.40 and 1.50 for predicting no change, once two partly finished cases are counted", "least_change_taken_as_resolved": "0.45 eV"}}, "failed": {"a barrier's change between two contacts on one III–V crystal": "an error in a change of 0.22 eV, against a bar of 0.40 and 0.17 for predicting no change", "a barrier's change between two nitrides or other such compounds on Si or Ge": "an error in a change of 0.36 eV, against a bar of 0.40 and 0.26 for predicting no change"}}, "notes": ["arsenic's chemical potential is against its layers as r²SCAN relaxed them, which lie much further apart than in grey arsenic", "every interface is clean and at 0 K; the search lets the outer 3 to 4 Å of each crystal mix, which for a reactive metal can take up most or all of the contact, as that may be only 11 Å thick", "the search is short and can miss the lowest arrangement, and the barriers have no image lowering or band bending", "the k-mesh is shifted to leave out the zone's centre, so states at a band's very edge aren't sampled; a negative barrier means that the Fermi level lies in the band, and its size is rough", "VASP supplied the band edges' small steps from the k-mesh to the true extrema, and the spin–orbit shift", "the two mixed elements' chemical potentials differ as the energies of formation of GaAs and GaSb do, or as nearly as the contact allows", "Ga₂AsSb is an ordered crystal, which stands for the alloy with equal parts", "a parent compound's calculated gap is 0.2 to 0.4 eV too narrow, so this crystal's is probably narrower than the real alloy's"], "caution": "Some of these results are doubtful; see the notes after them.", "electron_barrier_eV": 0.34, "hole_barrier_eV": 0.07, "hse06_band_gap_eV": 0.41, "interface_energy_J_per_m2": 0.48, "interface_energy_with_no_reservoir_J_per_m2": 0.52, "values_are": "means over the cells", "cells_without_a_result": 0, "barrier_standard_error_eV": 0.07, "barrier_standard_error_is": "from the 0.14 eV by which such a contact's cells usually scatter", "chemical_potentials_against_the_elements_eV": {"Ga": -0.2, "As": -0.63, "Sb": -0.2, "Pb": 0.0}, "cells": [{"contact_face": "(110)", "contact_strains_percent": [-3.5, -3.5], "area_angstrom2": 49.3, "formula": "As12Ga26Pb22Sb16", "electron_barrier_eV": 0.28, "hole_barrier_eV": 0.14, "interface_energy_J_per_m2": 0.46, "k_mesh": [4, 4, 1], "largest_force_eV_per_angstrom": 0.095, "relaxation_settled": true, "thickest_mixed_layer_angstrom": 0.0, "contact_atoms": 22, "contact_atoms_over_3.6_angstrom_from_the_semiconductors": 14, "structure_from_the_learned_potential": {"lattice_angstrom": [[0.0, 5.905, 0.0], [-8.351, 0.0, 0.0], [0.08, 1.41, 43.361]], "species": ["Pb", "Pb", "Pb", "Pb", "Pb", "Pb", "Pb", "Sb", "Ga", "Sb", "Ga", "As", "Ga", "As", "Ga", "Ga", "Ga", "Sb", "Sb", "As", "Ga", "As", "Ga", "Ga", "Sb", "Ga", "Sb", "As", "Ga", "As", "Ga", "Ga", "Sb", "Ga", "Sb", "As", "Ga", "As", "Ga", "Ga", "Sb", "Ga", "Sb", "As", "As", "Ga", "Ga", "Ga", "Ga", "Sb", "Sb", "As", "As", "Ga", "Ga", "Ga", "Ga", "Sb", "Sb", "Sb", "Sb", "Pb", "Pb", "Pb", "Pb", "Pb", "Pb", "Pb", "Pb", "Pb", "Pb", "Pb", "Pb", "Pb", "Pb", "Pb"], "cartesian_positions_angstrom": [[-5.192, 3.895, -16.65], [-2.378, 5.858, -16.294], [-8.019, 1.958, -16.221], [-5.268, 0.994, -14.872], [-2.367, 2.746, -14.374], [-8.088, 4.829, -14.219], [-5.099, 3.999, -13.242], [-2.11, 1.467, -11.653], [0.022, 5.819, -11.558], [-6.26, 1.617, -11.593], [-4.237, 5.879, -11.245], [-8.346, 4.473, -9.428], [-2.068, 3.051, -9.498], [-4.17, 4.419, -9.286], [-6.28, 3.077, -9.397], [-0.012, 5.801, -7.311], [-4.159, 5.834, -7.261], [-2.074, 1.508, -7.347], [-6.273, 1.476, -7.318], [-4.176, 4.429, -5.22], [-6.264, 3.055, -5.22], [-8.351, 4.429, -5.22], [-2.088, 3.055, -5.22], [-4.176, 5.803, -3.132], [-6.264, 1.476, -3.132], [-8.351, 5.803, -3.132], [-2.088, 1.476, -3.132], [-4.176, 4.429, -1.044], [-6.264, 3.055, -1.044], [-8.351, 4.429, -1.044], [-2.088, 3.055, -1.044], [-4.176, 5.803, 1.044], [-6.264, 1.476, 1.044], [-8.351, 5.803, 1.044], [-2.088, 1.476, 1.044], [-4.176, 4.429, 3.132], [-6.264, 3.055, 3.132], [-8.351, 4.429, 3.132], [-2.088, 3.055, 3.132], [-4.176, 5.803, 5.22], [-6.264, 1.476, 5.22], [-8.351, 5.803, 5.22], [-2.088, 1.476, 5.22], [-0.003, 4.421, 7.293], [-4.176, 4.427, 7.305], [-6.262, 3.05, 7.312], [-2.092, 3.047, 7.318], [-0.006, 5.803, 9.36], [-4.178, 5.802, 9.386], [-6.267, 1.473, 9.403], [-2.093, 1.475, 9.42], [-0.01, 4.42, 11.42], [-4.177, 4.426, 11.466], [-6.266, 3.072, 11.485], [-2.098, 3.062, 11.517], [-0.012, 5.83, 13.439], [-4.18, 5.824, 13.517], [-6.269, 1.487, 13.569], [-2.093, 1.505, 13.64], [-8.343, 4.598, 15.793], [-4.141, 4.732, 16.01], [-6.217, 2.668, 16.254], [-2.108, 2.668, 16.389], [-7.63, 0.454, 18.118], [-4.738, 5.272, 19.01], [-2.132, 1.4, 19.49], [-7.783, 3.509, 19.788], [-2.32, 4.291, 21.27], [-7.863, 0.449, 21.616], [-5.051, 2.283, 21.03], [-2.341, 1.402, 23.188], [-7.861, 3.401, 23.263], [-5.02, 5.263, 23.099], [-2.313, 4.272, 25.074], [-7.938, 0.414, 25.131], [-5.114, 2.329, 24.984]]}, "structure_relaxed_in_r2scan": {"lattice_angstrom": [[0.0, 5.905, 0.0], [-8.351, 0.0, 0.0], [0.119, 1.486, 43.388]], "species": ["Pb", "Pb", "Pb", "Pb", "Pb", "Pb", "Pb", "Sb", "Ga", "Sb", "Ga", "As", "Ga", "As", "Ga", "Ga", "Ga", "Sb", "Sb", "As", "Ga", "As", "Ga", "Ga", "Sb", "Ga", "Sb", "As", "Ga", "As", "Ga", "Ga", "Sb", "Ga", "Sb", "As", "Ga", "As", "Ga", "Ga", "Sb", "Ga", "Sb", "As", "As", "Ga", "Ga", "Ga", "Ga", "Sb", "Sb", "As", "As", "Ga", "Ga", "Ga", "Ga", "Sb", "Sb", "Sb", "Sb", "Pb", "Pb", "Pb", "Pb", "Pb", "Pb", "Pb", "Pb", "Pb", "Pb", "Pb", "Pb", "Pb", "Pb", "Pb"], "cartesian_positions_angstrom": [[-5.244, 3.886, -16.544], [-2.433, 5.858, -16.347], [-8.039, 1.952, -16.416], [-5.3, 0.978, -14.766], [-2.372, 2.732, -14.373], [-8.044, 4.845, -14.283], [-5.105, 3.969, -13.184], [-2.06, 1.481, -11.644], [0.009, 5.725, -11.592], [-6.269, 1.598, -11.6], [-4.2, 5.905, -11.262], [-8.336, 4.473, -9.405], [-2.065, 3.061, -9.494], [-4.162, 4.434, -9.301], [-6.27, 3.079, -9.403], [-0.008, 5.809, -7.301], [-4.154, 5.835, -7.261], [-2.071, 1.509, -7.351], [-6.265, 1.475, -7.322], [-4.176, 4.429, -5.22], [-6.264, 3.055, -5.22], [-8.351, 4.429, -5.22], [-2.088, 3.055, -5.22], [-4.176, 5.803, -3.132], [-6.264, 1.476, -3.132], [-8.351, 5.803, -3.132], [-2.088, 1.476, -3.132], [-4.176, 4.429, -1.044], [-6.264, 3.055, -1.044], [-8.351, 4.429, -1.044], [-2.088, 3.055, -1.044], [-4.176, 5.803, 1.044], [-6.264, 1.476, 1.044], [-8.351, 5.803, 1.044], [-2.088, 1.476, 1.044], [-4.176, 4.429, 3.132], [-6.264, 3.055, 3.132], [-8.351, 4.429, 3.132], [-2.088, 3.055, 3.132], [-4.176, 5.803, 5.22], [-6.264, 1.476, 5.22], [-8.351, 5.803, 5.22], [-2.088, 1.476, 5.22], [-0.001, 4.422, 7.292], [-4.176, 4.424, 7.299], [-6.262, 3.049, 7.316], [-2.09, 3.046, 7.322], [-0.0, 5.808, 9.36], [-4.175, 5.805, 9.374], [-6.263, 1.474, 9.412], [-2.089, 1.475, 9.426], [-0.0, 4.418, 11.417], [-4.173, 4.419, 11.445], [-6.264, 3.066, 11.502], [-2.088, 3.063, 11.525], [-0.001, 5.805, 13.455], [-4.178, 5.847, 13.466], [-6.275, 1.486, 13.591], [-2.075, 1.495, 13.626], [-8.414, 4.56, 15.809], [-4.095, 4.715, 15.946], [-6.205, 2.696, 16.263], [-2.16, 2.568, 16.396], [-7.587, 0.442, 18.094], [-4.652, 5.197, 18.946], [-2.077, 1.492, 19.555], [-7.751, 3.492, 19.902], [-2.514, 4.41, 21.301], [-7.871, 0.402, 21.559], [-4.929, 2.106, 20.87], [-2.381, 1.448, 23.082], [-7.907, 3.399, 23.164], [-5.045, 5.334, 23.32], [-2.366, 4.324, 25.158], [-7.974, 0.41, 25.068], [-5.122, 2.373, 25.141]]}}, {"contact_face": "(110)", "contact_strains_percent": [2.4, 2.4], "area_angstrom2": 74.0, "formula": "As18Ga37Pb31Sb22", "electron_barrier_eV": 0.36, "hole_barrier_eV": 0.05, "interface_energy_J_per_m2": 0.45, "k_mesh": [4, 4, 1], "largest_force_eV_per_angstrom": 0.055, "relaxation_settled": true, "thickest_mixed_layer_angstrom": 1.9, "contact_atoms": 31, "contact_atoms_over_3.6_angstrom_from_the_semiconductors": 21, "structure_from_the_learned_potential": {"lattice_angstrom": [[4.176, 5.905, 0.0], [-8.351, 5.905, 0.0], [1.426, -0.9, 41.311]], "species": ["Pb", "Pb", "Pb", "Pb", "Sb", "Pb", "Pb", "Pb", "Sb", "Sb", "Ga", "Sb", "Ga", "As", "As", "As", "Ga", "Ga", "Ga", "Ga", "Ga", "Ga", "Sb", "Sb", "Sb", "As", "Ga", "As", "Ga", "As", "Ga", "Ga", "Sb", "Ga", "Sb", "Ga", "Sb", "As", "Ga", "As", "Ga", "As", "Ga", "Ga", "Sb", "Ga", "Sb", "Ga", "Sb", "As", "Ga", "As", "Ga", "As", "Ga", "Ga", "Sb", "Ga", "Sb", "Ga", "Sb", "As", "As", "As", "Ga", "Ga", "Ga", "Ga", "Ga", "Ga", "Sb", "Sb", "Sb", "As", "As", "As", "Ga", "Ga", "Ga", "Ga", "Ga", "Sb", "Sb", "Sb", "Pb", "Pb", "Pb", "Pb", "Pb", "Pb", "Pb", "Pb", "Pb", "Pb", "Pb", "Pb", "Pb", "Pb", "Pb", "Pb", "Pb", "Pb", "Pb", "Pb", "Pb", "Pb", "Pb", "Pb"], "cartesian_positions_angstrom": [[-3.812, 6.12, -15.689], [2.487, 6.4, -15.356], [-1.692, 8.505, -14.675], [1.505, 2.402, -14.447], [-0.048, 4.855, -13.852], [-2.64, 3.283, -13.885], [-4.271, 10.04, -13.651], [-4.07, 5.549, -11.897], [-2.034, 7.653, -11.706], [-6.308, 7.427, -11.651], [-0.021, 5.978, -11.383], [2.134, 7.447, -11.515], [-4.168, 11.704, -11.38], [-0.012, 4.465, -9.399], [-4.177, 10.336, -9.334], [-4.157, 4.448, -9.316], [-6.272, 8.983, -9.473], [-2.069, 8.996, -9.432], [-2.088, 3.076, -9.386], [0.002, 5.812, -7.302], [-4.175, 5.827, -7.279], [-4.174, 11.719, -7.278], [-6.268, 7.402, -7.349], [-2.087, 7.394, -7.338], [2.096, 7.385, -7.307], [-4.176, 4.429, -5.22], [-2.088, 8.96, -5.22], [-4.176, 10.334, -5.22], [2.088, 3.055, -5.22], [0.0, 4.429, -5.22], [-2.088, 3.055, -5.22], [-4.176, 5.803, -3.132], [-2.088, 7.381, -3.132], [-4.176, 11.708, -3.132], [-6.264, 7.381, -3.132], [0.0, 5.803, -3.132], [2.088, 7.381, -3.132], [-4.176, 4.429, -1.044], [-2.088, 8.96, -1.044], [-4.176, 10.334, -1.044], [2.088, 3.055, -1.044], [0.0, 4.429, -1.044], [-2.088, 3.055, -1.044], [-4.176, 5.803, 1.044], [-2.088, 7.381, 1.044], [-4.176, 11.708, 1.044], [-6.264, 7.381, 1.044], [0.0, 5.803, 1.044], [2.088, 7.381, 1.044], [-4.176, 4.429, 3.132], [-2.088, 8.96, 3.132], [-4.176, 10.334, 3.132], [2.088, 3.055, 3.132], [0.0, 4.429, 3.132], [-2.088, 3.055, 3.132], [-4.176, 5.803, 5.22], [-2.088, 7.381, 5.22], [-4.176, 11.708, 5.22], [-6.264, 7.381, 5.22], [0.0, 5.803, 5.22], [2.088, 7.381, 5.22], [-0.003, 4.411, 7.259], [-4.179, 4.42, 7.295], [-4.173, 10.33, 7.302], [-2.092, 3.045, 7.313], [-6.258, 8.95, 7.323], [-2.092, 8.942, 7.338], [-0.013, 5.812, 9.292], [-4.179, 5.801, 9.368], [-4.17, 11.702, 9.385], [2.084, 7.37, 9.4], [-2.098, 7.388, 9.464], [-6.258, 7.385, 9.432], [-0.011, 4.399, 11.307], [-4.19, 4.472, 11.454], [-4.162, 10.362, 11.489], [-2.135, 3.07, 11.484], [-6.243, 8.957, 11.543], [-2.072, 8.96, 11.605], [-0.004, 5.906, 13.216], [-4.198, 11.763, 13.565], [2.061, 7.503, 13.683], [-1.957, 7.554, 13.911], [-6.354, 7.631, 13.849], [-4.172, 5.579, 14.076], [0.204, 3.851, 15.161], [-4.867, 10.033, 15.715], [0.221, 8.619, 15.968], [-3.124, 7.975, 17.413], [1.107, 5.642, 17.63], [-0.834, 2.166, 17.532], [-5.296, 5.321, 17.728], [-6.307, 8.191, 19.243], [-2.156, 4.899, 18.881], [-4.2, 10.988, 19.048], [-0.264, 8.318, 19.375], [-5.331, 5.265, 21.097], [-1.174, 2.157, 20.836], [-3.265, 8.206, 20.849], [1.005, 5.181, 20.952], [-0.21, 8.095, 22.734], [-4.265, 11.049, 22.64], [-2.185, 5.231, 22.285], [-6.488, 8.174, 22.662], [0.816, 5.05, 24.536], [-3.387, 7.966, 24.184], [-1.278, 2.374, 24.084], [-5.55, 4.583, 24.924]]}, "structure_relaxed_in_r2scan": {"lattice_angstrom": [[4.176, 5.905, 0.0], [-8.351, 5.905, 0.0], [1.18, -0.856, 41.467]], "species": ["Pb", "Pb", "Pb", "Pb", "Sb", "Pb", "Pb", "Pb", "Sb", "Sb", "Ga", "Sb", "Ga", "As", "As", "As", "Ga", "Ga", "Ga", "Ga", "Ga", "Ga", "Sb", "Sb", "Sb", "As", "Ga", "As", "Ga", "As", "Ga", "Ga", "Sb", "Ga", "Sb", "Ga", "Sb", "As", "Ga", "As", "Ga", "As", "Ga", "Ga", "Sb", "Ga", "Sb", "Ga", "Sb", "As", "Ga", "As", "Ga", "As", "Ga", "Ga", "Sb", "Ga", "Sb", "Ga", "Sb", "As", "As", "As", "Ga", "Ga", "Ga", "Ga", "Ga", "Ga", "Sb", "Sb", "Sb", "As", "As", "As", "Ga", "Ga", "Ga", "Ga", "Ga", "Sb", "Sb", "Sb", "Pb", "Pb", "Pb", "Pb", "Pb", "Pb", "Pb", "Pb", "Pb", "Pb", "Pb", "Pb", "Pb", "Pb", "Pb", "Pb", "Pb", "Pb", "Pb", "Pb", "Pb", "Pb", "Pb", "Pb"], "cartesian_positions_angstrom": [[-3.688, 5.972, -15.668], [2.69, 6.394, -15.559], [-1.724, 8.503, -14.555], [1.522, 2.439, -14.479], [-0.11, 4.855, -13.821], [-2.578, 3.131, -13.897], [-4.258, 10.171, -13.722], [-4.165, 5.46, -11.897], [-2.094, 7.57, -11.658], [-6.301, 7.47, -11.656], [-0.04, 5.969, -11.346], [2.12, 7.435, -11.449], [-4.152, 11.732, -11.38], [-0.031, 4.46, -9.371], [-4.197, 10.348, -9.335], [-4.195, 4.435, -9.279], [-6.29, 8.991, -9.474], [-2.106, 8.995, -9.427], [-2.121, 3.096, -9.351], [-0.002, 5.812, -7.288], [-4.186, 5.836, -7.262], [-4.177, 11.722, -7.274], [-6.276, 7.411, -7.355], [-2.091, 7.391, -7.337], [2.091, 7.383, -7.298], [-4.176, 4.429, -5.22], [-2.088, 8.96, -5.22], [-4.176, 10.334, -5.22], [2.088, 3.055, -5.22], [0.0, 4.429, -5.22], [-2.088, 3.055, -5.22], [-4.176, 5.803, -3.132], [-2.088, 7.381, -3.132], [-4.176, 11.708, -3.132], [-6.264, 7.381, -3.132], [0.0, 5.803, -3.132], [2.088, 7.381, -3.132], [-4.176, 4.429, -1.044], [-2.088, 8.96, -1.044], [-4.176, 10.334, -1.044], [2.088, 3.055, -1.044], [0.0, 4.429, -1.044], [-2.088, 3.055, -1.044], [-4.176, 5.803, 1.044], [-2.088, 7.381, 1.044], [-4.176, 11.708, 1.044], [-6.264, 7.381, 1.044], [0.0, 5.803, 1.044], [2.088, 7.381, 1.044], [-4.176, 4.429, 3.132], [-2.088, 8.96, 3.132], [-4.176, 10.334, 3.132], [2.088, 3.055, 3.132], [0.0, 4.429, 3.132], [-2.088, 3.055, 3.132], [-4.176, 5.803, 5.22], [-2.088, 7.381, 5.22], [-4.176, 11.708, 5.22], [-6.264, 7.381, 5.22], [0.0, 5.803, 5.22], [2.088, 7.381, 5.22], [0.001, 4.412, 7.25], [-4.176, 4.424, 7.29], [-4.168, 10.334, 7.296], [-2.09, 3.048, 7.306], [-6.256, 8.95, 7.325], [-2.09, 8.947, 7.334], [-0.0, 5.813, 9.271], [-4.173, 5.815, 9.347], [-4.154, 11.703, 9.376], [2.096, 7.365, 9.384], [-2.084, 7.386, 9.447], [-6.251, 7.393, 9.438], [-0.004, 4.403, 11.282], [-4.183, 4.478, 11.422], [-4.143, 10.367, 11.474], [-2.13, 3.085, 11.439], [-6.232, 8.967, 11.549], [-2.057, 8.969, 11.571], [-0.024, 5.86, 13.249], [-4.147, 11.752, 13.576], [2.09, 7.461, 13.6], [-1.96, 7.578, 13.882], [-6.32, 7.678, 13.879], [-4.165, 5.56, 14.073], [-0.008, 3.69, 15.104], [-4.916, 10.038, 15.754], [0.262, 8.488, 15.86], [-3.067, 8.052, 17.429], [0.991, 5.475, 17.568], [-0.941, 2.167, 17.698], [-5.353, 5.177, 17.613], [-6.317, 8.072, 19.212], [-2.278, 5.058, 18.947], [-4.22, 11.006, 19.06], [-0.149, 8.344, 19.343], [-5.312, 5.276, 21.048], [-1.154, 2.049, 21.009], [-3.209, 8.23, 20.979], [1.037, 5.136, 20.91], [-0.217, 8.149, 22.707], [-4.378, 10.983, 22.698], [-2.036, 5.32, 22.411], [-6.4, 8.17, 22.643], [0.805, 5.175, 24.741], [-3.355, 7.861, 24.274], [-1.096, 2.514, 24.209], [-5.618, 4.58, 24.769]]}}, {"contact_face": "(100)", "contact_strains_percent": [2.4, -3.5], "area_angstrom2": 74.0, "formula": "As18Ga37Pb31Sb21", "electron_barrier_eV": 0.35, "hole_barrier_eV": 0.06, "interface_energy_J_per_m2": 0.5, "rough_electron_barriers_at_the_semiconductors_upper_and_lower_faces_from_the_field_in_its_middle_eV": [0.41, 0.3], "k_mesh": [4, 4, 1], "largest_force_eV_per_angstrom": 0.054, "relaxation_settled": true, "thickest_mixed_layer_angstrom": 0.0, "contact_atoms": 31, "contact_atoms_over_3.6_angstrom_from_the_semiconductors": 22, "structure_from_the_learned_potential": {"lattice_angstrom": [[4.176, 5.905, 0.0], [-8.351, 5.905, 0.0], [-2.554, 2.372, 40.836]], "species": ["Pb", "Pb", "Pb", "Pb", "Pb", "Pb", "Pb", "Pb", "Pb", "Pb", "Sb", "Sb", "Sb", "Ga", "Ga", "As", "As", "As", "Ga", "Ga", "Ga", "Ga", "Ga", "Ga", "Sb", "Sb", "Sb", "As", "Ga", "As", "Ga", "As", "Ga", "Ga", "Sb", "Ga", "Sb", "Ga", "Sb", "As", "Ga", "As", "Ga", "As", "Ga", "Ga", "Sb", "Ga", "Sb", "Ga", "Sb", "As", "Ga", "As", "Ga", "As", "Ga", "Ga", "Sb", "Ga", "Sb", "Ga", "Sb", "As", "As", "As", "Ga", "Ga", "Ga", "Ga", "Ga", "Ga", "Sb", "Sb", "Sb", "As", "As", "As", "Ga", "Ga", "Ga", "Ga", "Ga", "Sb", "Sb", "Sb", "Pb", "Pb", "Pb", "Pb", "Pb", "Pb", "Pb", "Pb", "Pb", "Pb", "Pb", "Pb", "Pb", "Pb", "Pb", "Pb", "Pb", "Pb", "Pb", "Pb", "Pb"], "cartesian_positions_angstrom": [[-3.43, 5.115, -16.021], [1.519, 6.21, -15.971], [-1.337, 7.924, -15.904], [-0.551, 3.081, -15.896], [-6.152, 7.078, -15.737], [-4.12, 9.962, -15.71], [1.454, 4.078, -13.444], [-1.451, 10.124, -13.485], [-2.041, 4.297, -13.183], [-4.18, 11.408, -11.904], [2.03, 7.562, -11.724], [-6.227, 7.575, -11.703], [-2.048, 7.585, -11.708], [-4.134, 5.894, -11.454], [-0.026, 5.856, -11.428], [-4.169, 4.481, -9.372], [0.009, 4.46, -9.359], [-4.177, 10.323, -9.317], [-2.083, 3.065, -9.467], [-6.266, 8.95, -9.435], [-2.077, 8.968, -9.437], [-4.182, 11.722, -7.285], [0.006, 5.82, -7.282], [-4.171, 5.823, -7.286], [2.089, 7.408, -7.343], [-2.077, 7.397, -7.326], [-6.27, 7.388, -7.324], [-4.176, 4.429, -5.22], [-2.088, 8.96, -5.22], [-4.176, 10.334, -5.22], [2.088, 3.055, -5.22], [0.0, 4.429, -5.22], [-2.088, 3.055, -5.22], [-4.176, 5.803, -3.132], [-2.088, 7.381, -3.132], [-4.176, 11.708, -3.132], [-6.264, 7.381, -3.132], [0.0, 5.803, -3.132], [2.088, 7.381, -3.132], [-4.176, 4.429, -1.044], [-2.088, 8.96, -1.044], [-4.176, 10.334, -1.044], [2.088, 3.055, -1.044], [0.0, 4.429, -1.044], [-2.088, 3.055, -1.044], [-4.176, 5.803, 1.044], [-2.088, 7.381, 1.044], [-4.176, 11.708, 1.044], [-6.264, 7.381, 1.044], [0.0, 5.803, 1.044], [2.088, 7.381, 1.044], [-4.176, 4.429, 3.132], [-2.088, 8.96, 3.132], [-4.176, 10.334, 3.132], [2.088, 3.055, 3.132], [0.0, 4.429, 3.132], [-2.088, 3.055, 3.132], [-4.176, 5.803, 5.22], [-2.088, 7.381, 5.22], [-4.176, 11.708, 5.22], [-6.264, 7.381, 5.22], [0.0, 5.803, 5.22], [2.088, 7.381, 5.22], [-4.175, 10.328, 7.274], [-0.001, 4.416, 7.281], [-4.183, 4.424, 7.3], [-2.091, 8.948, 7.327], [-2.096, 3.045, 7.329], [-6.26, 8.948, 7.327], [-4.172, 11.727, 9.323], [-0.01, 5.805, 9.337], [-4.187, 5.785, 9.393], [-2.102, 7.371, 9.422], [2.081, 7.384, 9.432], [-6.26, 7.403, 9.446], [-4.149, 10.346, 11.37], [-0.033, 4.466, 11.418], [-4.193, 4.424, 11.463], [-2.075, 8.919, 11.548], [-6.268, 9.007, 11.555], [-2.118, 3.03, 11.575], [-4.119, 11.898, 13.268], [-0.044, 5.92, 13.449], [2.108, 7.458, 13.824], [-2.075, 7.615, 13.867], [-6.309, 7.674, 13.842], [-4.194, 5.537, 14.084], [-3.695, 9.958, 15.346], [-0.041, 3.668, 15.257], [0.04, 1.069, 17.424], [-2.752, 3.05, 17.292], [-5.544, 4.918, 17.428], [-0.776, 6.053, 17.511], [-3.624, 7.706, 17.58], [2.159, 4.149, 17.588], [1.76, 6.581, 19.841], [-3.818, 10.368, 19.939], [-1.082, 8.444, 19.851], [-0.35, 3.556, 19.857], [-6.02, 7.398, 19.859], [-3.108, 5.343, 20.027], [2.011, 4.063, 22.512], [-3.49, 7.889, 22.486], [-0.692, 6.028, 22.579], [-0.13, 0.971, 22.604], [-5.658, 5.01, 22.496], [-2.75, 2.994, 22.606]]}, "structure_relaxed_in_r2scan": {"lattice_angstrom": [[4.176, 5.905, 0.0], [-8.351, 5.905, 0.0], [-2.514, 2.516, 40.85]], "species": ["Pb", "Pb", "Pb", "Pb", "Pb", "Pb", "Pb", "Pb", "Pb", "Pb", "Sb", "Sb", "Sb", "Ga", "Ga", "As", "As", "As", "Ga", "Ga", "Ga", "Ga", "Ga", "Ga", "Sb", "Sb", "Sb", "As", "Ga", "As", "Ga", "As", "Ga", "Ga", "Sb", "Ga", "Sb", "Ga", "Sb", "As", "Ga", "As", "Ga", "As", "Ga", "Ga", "Sb", "Ga", "Sb", "Ga", "Sb", "As", "Ga", "As", "Ga", "As", "Ga", "Ga", "Sb", "Ga", "Sb", "Ga", "Sb", "As", "As", "As", "Ga", "Ga", "Ga", "Ga", "Ga", "Ga", "Sb", "Sb", "Sb", "As", "As", "As", "Ga", "Ga", "Ga", "Ga", "Ga", "Sb", "Sb", "Sb", "Pb", "Pb", "Pb", "Pb", "Pb", "Pb", "Pb", "Pb", "Pb", "Pb", "Pb", "Pb", "Pb", "Pb", "Pb", "Pb", "Pb", "Pb", "Pb", "Pb", "Pb"], "cartesian_positions_angstrom": [[-3.497, 4.95, -16.061], [1.556, 6.362, -15.825], [-1.544, 7.64, -15.632], [-0.463, 2.852, -15.82], [-5.863, 7.251, -15.245], [-4.098, 9.911, -15.662], [1.262, 4.148, -13.419], [-1.412, 10.124, -13.514], [-2.141, 4.362, -13.207], [-4.186, 11.408, -11.93], [2.041, 7.588, -11.763], [-6.246, 7.599, -11.74], [-2.081, 7.58, -11.733], [-4.174, 5.902, -11.436], [-0.019, 5.941, -11.344], [-4.175, 4.48, -9.367], [0.011, 4.465, -9.34], [-4.169, 10.327, -9.313], [-2.081, 3.069, -9.478], [-6.252, 8.974, -9.432], [-2.082, 8.961, -9.436], [-4.18, 11.722, -7.278], [0.011, 5.823, -7.268], [-4.17, 5.819, -7.28], [2.092, 7.412, -7.348], [-2.077, 7.392, -7.326], [-6.268, 7.387, -7.332], [-4.176, 4.429, -5.22], [-2.088, 8.96, -5.22], [-4.176, 10.334, -5.22], [2.088, 3.055, -5.22], [0.0, 4.429, -5.22], [-2.088, 3.055, -5.22], [-4.176, 5.803, -3.132], [-2.088, 7.381, -3.132], [-4.176, 11.708, -3.132], [-6.264, 7.381, -3.132], [0.0, 5.803, -3.132], [2.088, 7.381, -3.132], [-4.176, 4.429, -1.044], [-2.088, 8.96, -1.044], [-4.176, 10.334, -1.044], [2.088, 3.055, -1.044], [0.0, 4.429, -1.044], [-2.088, 3.055, -1.044], [-4.176, 5.803, 1.044], [-2.088, 7.381, 1.044], [-4.176, 11.708, 1.044], [-6.264, 7.381, 1.044], [0.0, 5.803, 1.044], [2.088, 7.381, 1.044], [-4.176, 4.429, 3.132], [-2.088, 8.96, 3.132], [-4.176, 10.334, 3.132], [2.088, 3.055, 3.132], [0.0, 4.429, 3.132], [-2.088, 3.055, 3.132], [-4.176, 5.803, 5.22], [-2.088, 7.381, 5.22], [-4.176, 11.708, 5.22], [-6.264, 7.381, 5.22], [0.0, 5.803, 5.22], [2.088, 7.381, 5.22], [-4.18, 10.329, 7.276], [-0.01, 4.409, 7.271], [-4.19, 4.422, 7.295], [-2.101, 8.946, 7.326], [-2.107, 3.038, 7.334], [-6.267, 8.946, 7.329], [-4.173, 11.716, 9.328], [-0.03, 5.806, 9.308], [-4.194, 5.781, 9.377], [-2.118, 7.369, 9.423], [2.073, 7.364, 9.443], [-6.267, 7.395, 9.449], [-4.162, 10.342, 11.381], [-0.059, 4.428, 11.361], [-4.219, 4.42, 11.446], [-2.092, 8.9, 11.564], [-6.278, 9.004, 11.549], [-2.157, 3.044, 11.558], [-4.107, 11.862, 13.338], [-0.079, 5.884, 13.362], [2.055, 7.409, 13.8], [-2.04, 7.613, 13.912], [-6.307, 7.683, 13.842], [-4.178, 5.529, 14.099], [-3.606, 10.002, 15.45], [0.052, 3.688, 15.258], [0.168, 1.127, 17.367], [-2.816, 2.806, 16.661], [-5.447, 4.839, 17.535], [-0.676, 6.133, 17.434], [-3.614, 7.547, 17.495], [2.221, 4.172, 17.57], [1.869, 6.87, 19.635], [-3.848, 10.388, 20.0], [-1.129, 8.281, 20.006], [-0.262, 3.817, 19.938], [-5.948, 7.57, 19.829], [-3.178, 5.282, 20.095], [2.006, 4.12, 22.503], [-3.512, 7.891, 22.541], [-0.702, 6.021, 22.663], [-0.213, 0.841, 22.547], [-5.692, 4.997, 22.472], [-2.684, 2.976, 22.585]]}}, {"contact_face": "(100)", "contact_strains_percent": [4.7, -5.7], "area_angstrom2": 98.6, "formula": "As24Ga52Pb43Sb29", "electron_barrier_eV": 0.36, "hole_barrier_eV": 0.05, "interface_energy_J_per_m2": 0.49, "rough_electron_barriers_at_the_semiconductors_upper_and_lower_faces_from_the_field_in_its_middle_eV": [0.31, 0.41], "k_mesh": [4, 2, 1], "largest_force_eV_per_angstrom": 0.045, "relaxation_settled": true, "thickest_mixed_layer_angstrom": 0.3, "contact_atoms": 43, "contact_atoms_over_3.6_angstrom_from_the_semiconductors": 31, "structure_from_the_learned_potential": {"lattice_angstrom": [[4.176, 5.905, 0.0], [-12.527, 5.905, 0.0], [-1.323, -3.274, 42.174]], "species": ["Pb", "Pb", "Pb", "Pb", "Pb", "Pb", "Pb", "Pb", "Pb", "Pb", "Pb", "Pb", "Sb", "Sb", "Sb", "Sb", "Ga", "Ga", "Ga", "Ga", "As", "As", "As", "As", "Ga", "Ga", "Ga", "Ga", "Ga", "Ga", "Ga", "Ga", "Sb", "Sb", "Sb", "Sb", "As", "Ga", "As", "Ga", "As", "Ga", "As", "Ga", "Ga", "Sb", "Ga", "Sb", "Ga", "Sb", "Ga", "Sb", "As", "Ga", "As", "Ga", "As", "Ga", "As", "Ga", "Ga", "Sb", "Ga", "Sb", "Ga", "Sb", "Ga", "Sb", "As", "Ga", "As", "Ga", "As", "Ga", "As", "Ga", "Ga", "Sb", "Ga", "Sb", "Ga", "Sb", "Ga", "Sb", "As", "As", "As", "As", "Ga", "Ga", "Ga", "Ga", "Ga", "Ga", "Ga", "Ga", "Sb", "Sb", "Sb", "Sb", "As", "As", "As", "As", "Ga", "Ga", "Ga", "Ga", "Ga", "Ga", "Ga", "Ga", "Sb", "Sb", "Sb", "Sb", "Pb", "Pb", "Sb", "Pb", "Pb", "Pb", "Pb", "Pb", "Pb", "Pb", "Pb", "Pb", "Pb", "Pb", "Pb", "Pb", "Pb", "Pb", "Pb", "Pb", "Pb", "Pb", "Pb", "Pb", "Pb", "Pb", "Pb", "Pb", "Pb", "Pb", "Pb", "Pb"], "cartesian_positions_angstrom": [[-1.894, 4.225, -15.663], [-2.31, 9.512, -15.814], [2.784, 5.034, -15.74], [-9.112, 5.831, -15.683], [-6.81, 8.825, -15.748], [-4.467, 6.434, -15.562], [0.714, 1.821, -15.624], [0.211, 7.083, -15.522], [-4.204, 3.735, -13.34], [0.493, 4.193, -13.454], [-4.332, 9.442, -13.289], [-8.524, 9.551, -13.153], [-2.076, 1.733, -11.781], [-10.425, 7.51, -11.723], [-2.094, 7.509, -11.746], [-6.281, 7.449, -11.703], [-4.17, 5.836, -11.361], [0.07, 5.999, -11.283], [-8.42, 11.798, -11.44], [-8.394, 5.764, -11.455], [0.021, 4.467, -9.342], [-8.34, 10.396, -9.356], [-4.176, 4.429, -9.327], [-8.356, 4.431, -9.35], [-2.07, 3.067, -9.491], [-10.415, 8.973, -9.478], [-6.274, 8.946, -9.479], [-2.096, 8.935, -9.485], [-4.18, 5.82, -7.28], [0.012, 5.83, -7.276], [-8.348, 11.733, -7.276], [-8.357, 5.81, -7.29], [-2.077, 1.512, -7.347], [-10.434, 7.41, -7.344], [-6.273, 7.4, -7.338], [-2.088, 7.398, -7.338], [-8.351, 4.429, -5.22], [-6.264, 8.96, -5.22], [-4.176, 4.429, -5.22], [-6.264, 3.055, -5.22], [-8.351, 10.334, -5.22], [2.088, 3.055, -5.22], [0.0, 4.429, -5.22], [-2.088, 3.055, -5.22], [-8.351, 5.803, -3.132], [-6.264, 7.381, -3.132], [-4.176, 5.803, -3.132], [-2.088, 7.381, -3.132], [-8.351, 11.708, -3.132], [-10.439, 7.381, -3.132], [0.0, 5.803, -3.132], [-2.088, 1.476, -3.132], [-8.351, 4.429, -1.044], [-6.264, 8.96, -1.044], [-4.176, 4.429, -1.044], [-6.264, 3.055, -1.044], [-8.351, 10.334, -1.044], [2.088, 3.055, -1.044], [0.0, 4.429, -1.044], [-2.088, 3.055, -1.044], [-8.351, 5.803, 1.044], [-6.264, 7.381, 1.044], [-4.176, 5.803, 1.044], [-2.088, 7.381, 1.044], [-8.351, 11.708, 1.044], [-10.439, 7.381, 1.044], [0.0, 5.803, 1.044], [-2.088, 1.476, 1.044], [-8.351, 4.429, 3.132], [-6.264, 8.96, 3.132], [-4.176, 4.429, 3.132], [-6.264, 3.055, 3.132], [-8.351, 10.334, 3.132], [2.088, 3.055, 3.132], [0.0, 4.429, 3.132], [-2.088, 3.055, 3.132], [-8.351, 5.803, 5.22], [-6.264, 7.381, 5.22], [-4.176, 5.803, 5.22], [-2.088, 7.381, 5.22], [-8.351, 11.708, 5.22], [-10.439, 7.381, 5.22], [0.0, 5.803, 5.22], [-2.088, 1.476, 5.22], [-8.356, 10.324, 7.294], [-0.003, 4.415, 7.283], [-4.176, 4.427, 7.293], [-8.353, 4.426, 7.304], [-2.092, 3.044, 7.321], [-10.441, 8.946, 7.32], [-2.088, 8.958, 7.312], [-6.266, 8.952, 7.317], [-8.364, 11.699, 9.371], [-0.004, 5.792, 9.348], [-4.168, 5.818, 9.358], [-8.359, 5.802, 9.386], [-2.097, 1.472, 9.425], [-10.449, 7.372, 9.422], [-6.269, 7.382, 9.418], [-2.08, 7.394, 9.412], [-8.375, 10.329, 11.448], [-0.002, 4.416, 11.41], [-4.162, 4.447, 11.433], [-8.368, 4.427, 11.466], [-2.096, 3.04, 11.542], [-2.083, 9.008, 11.494], [-10.452, 8.951, 11.527], [-6.285, 8.974, 11.515], [-8.39, 11.744, 13.468], [-4.151, 5.934, 13.395], [-0.018, 5.754, 13.484], [-8.374, 5.797, 13.537], [-6.296, 7.405, 13.634], [-2.032, 7.447, 13.598], [-2.103, 1.545, 13.75], [-10.458, 7.389, 13.666], [-8.61, 10.69, 16.097], [-0.79, 3.952, 15.558], [-8.266, 4.7, 16.025], [-3.812, 4.924, 16.025], [-1.835, 8.596, 16.34], [1.199, 6.62, 16.764], [-6.267, 8.514, 16.401], [1.792, 2.432, 16.506], [-1.768, 6.002, 18.379], [-5.946, 5.909, 18.456], [-0.674, 1.34, 19.003], [-6.151, 11.482, 18.275], [-8.483, 8.258, 19.178], [-3.518, 3.21, 19.036], [-3.897, 8.602, 19.156], [1.201, 4.379, 19.278], [-1.17, 3.814, 21.493], [-3.684, 6.077, 21.321], [-6.192, 8.472, 21.539], [-8.749, 10.759, 21.42], [0.977, 6.82, 21.521], [-1.597, 9.1, 21.454], [-8.299, 5.524, 21.257], [-10.902, 7.691, 21.569], [-1.356, 6.559, 23.951], [-3.895, 8.801, 24.094], [-6.491, 11.032, 24.114], [-0.867, 1.26, 24.068], [-3.459, 3.518, 24.242], [-5.941, 5.856, 23.821], [-8.531, 7.987, 23.989], [1.239, 4.335, 24.11]]}, "structure_relaxed_in_r2scan": {"lattice_angstrom": [[4.176, 5.905, 0.0], [-12.527, 5.905, 0.0], [-1.33, -3.458, 42.321]], "species": ["Pb", "Pb", "Pb", "Pb", "Pb", "Pb", "Pb", "Pb", "Pb", "Pb", "Pb", "Pb", "Sb", "Sb", "Sb", "Sb", "Ga", "Ga", "Ga", "Ga", "As", "As", "As", "As", "Ga", "Ga", "Ga", "Ga", "Ga", "Ga", "Ga", "Ga", "Sb", "Sb", "Sb", "Sb", "As", "Ga", "As", "Ga", "As", "Ga", "As", "Ga", "Ga", "Sb", "Ga", "Sb", "Ga", "Sb", "Ga", "Sb", "As", "Ga", "As", "Ga", "As", "Ga", "As", "Ga", "Ga", "Sb", "Ga", "Sb", "Ga", "Sb", "Ga", "Sb", "As", "Ga", "As", "Ga", "As", "Ga", "As", "Ga", "Ga", "Sb", "Ga", "Sb", "Ga", "Sb", "Ga", "Sb", "As", "As", "As", "As", "Ga", "Ga", "Ga", "Ga", "Ga", "Ga", "Ga", "Ga", "Sb", "Sb", "Sb", "Sb", "As", "As", "As", "As", "Ga", "Ga", "Ga", "Ga", "Ga", "Ga", "Ga", "Ga", "Sb", "Sb", "Sb", "Sb", "Pb", "Pb", "Sb", "Pb", "Pb", "Pb", "Pb", "Pb", "Pb", "Pb", "Pb", "Pb", "Pb", "Pb", "Pb", "Pb", "Pb", "Pb", "Pb", "Pb", "Pb", "Pb", "Pb", "Pb", "Pb", "Pb", "Pb", "Pb", "Pb", "Pb", "Pb", "Pb"], "cartesian_positions_angstrom": [[-1.941, 4.265, -15.685], [-2.24, 9.692, -15.773], [2.798, 5.133, -15.664], [-8.996, 5.989, -15.726], [-6.802, 9.108, -15.897], [-4.51, 6.536, -15.476], [0.694, 1.849, -15.526], [0.088, 7.024, -15.494], [-4.174, 3.622, -13.299], [0.472, 4.278, -13.487], [-4.368, 9.376, -13.312], [-8.462, 9.31, -13.164], [-2.034, 1.732, -11.792], [-10.479, 7.439, -11.718], [-2.096, 7.54, -11.743], [-6.285, 7.429, -11.678], [-4.152, 5.802, -11.394], [0.088, 6.023, -11.273], [-8.444, 11.662, -11.51], [-8.416, 5.737, -11.437], [0.018, 4.466, -9.339], [-8.356, 10.369, -9.349], [-4.173, 4.434, -9.316], [-8.363, 4.416, -9.326], [-2.067, 3.063, -9.49], [-10.424, 8.946, -9.479], [-6.282, 8.937, -9.456], [-2.094, 8.948, -9.467], [-4.174, 5.82, -7.27], [0.02, 5.824, -7.271], [-8.358, 11.719, -7.275], [-8.362, 5.812, -7.279], [-2.076, 1.509, -7.348], [-10.445, 7.396, -7.343], [-6.272, 7.387, -7.328], [-2.079, 7.392, -7.336], [-8.351, 4.429, -5.22], [-6.264, 8.96, -5.22], [-4.176, 4.429, -5.22], [-6.264, 3.055, -5.22], [-8.351, 10.334, -5.22], [2.088, 3.055, -5.22], [0.0, 4.429, -5.22], [-2.088, 3.055, -5.22], [-8.351, 5.803, -3.132], [-6.264, 7.381, -3.132], [-4.176, 5.803, -3.132], [-2.088, 7.381, -3.132], [-8.351, 11.708, -3.132], [-10.439, 7.381, -3.132], [0.0, 5.803, -3.132], [-2.088, 1.476, -3.132], [-8.351, 4.429, -1.044], [-6.264, 8.96, -1.044], [-4.176, 4.429, -1.044], [-6.264, 3.055, -1.044], [-8.351, 10.334, -1.044], [2.088, 3.055, -1.044], [0.0, 4.429, -1.044], [-2.088, 3.055, -1.044], [-8.351, 5.803, 1.044], [-6.264, 7.381, 1.044], [-4.176, 5.803, 1.044], [-2.088, 7.381, 1.044], [-8.351, 11.708, 1.044], [-10.439, 7.381, 1.044], [0.0, 5.803, 1.044], [-2.088, 1.476, 1.044], [-8.351, 4.429, 3.132], [-6.264, 8.96, 3.132], [-4.176, 4.429, 3.132], [-6.264, 3.055, 3.132], [-8.351, 10.334, 3.132], [2.088, 3.055, 3.132], [0.0, 4.429, 3.132], [-2.088, 3.055, 3.132], [-8.351, 5.803, 5.22], [-6.264, 7.381, 5.22], [-4.176, 5.803, 5.22], [-2.088, 7.381, 5.22], [-8.351, 11.708, 5.22], [-10.439, 7.381, 5.22], [0.0, 5.803, 5.22], [-2.088, 1.476, 5.22], [-8.359, 10.325, 7.291], [-0.006, 4.419, 7.28], [-4.174, 4.424, 7.286], [-8.359, 4.419, 7.289], [-2.091, 3.04, 7.317], [-10.449, 8.947, 7.317], [-2.092, 8.956, 7.309], [-6.276, 8.948, 7.314], [-8.359, 11.697, 9.359], [-0.002, 5.791, 9.342], [-4.166, 5.815, 9.34], [-8.368, 5.8, 9.349], [-2.092, 1.464, 9.415], [-10.451, 7.376, 9.421], [-6.272, 7.37, 9.41], [-2.076, 7.389, 9.408], [-8.377, 10.321, 11.432], [-0.012, 4.425, 11.407], [-4.15, 4.425, 11.398], [-8.38, 4.401, 11.401], [-2.083, 3.025, 11.522], [-2.086, 9.013, 11.469], [-10.467, 8.973, 11.506], [-6.294, 8.964, 11.492], [-8.398, 11.725, 13.46], [-4.134, 5.934, 13.329], [-0.012, 5.736, 13.51], [-8.397, 5.779, 13.435], [-6.309, 7.346, 13.572], [-2.017, 7.449, 13.564], [-2.114, 1.529, 13.702], [-10.465, 7.375, 13.605], [-8.576, 10.765, 16.142], [-0.895, 3.914, 15.561], [-8.368, 4.634, 15.886], [-3.856, 5.116, 16.072], [-1.86, 8.658, 16.296], [1.176, 6.513, 16.746], [-6.287, 8.406, 16.361], [1.799, 2.44, 16.423], [-1.745, 6.026, 18.389], [-5.826, 5.996, 18.813], [-0.761, 1.258, 19.035], [-5.987, 11.489, 18.2], [-8.537, 8.327, 19.185], [-3.516, 3.123, 18.982], [-3.876, 8.755, 19.152], [1.203, 4.355, 19.3], [-1.211, 3.805, 21.55], [-3.578, 6.165, 21.323], [-6.197, 8.542, 21.529], [-8.752, 10.77, 21.569], [0.916, 6.76, 21.591], [-1.555, 9.083, 21.493], [-8.227, 5.663, 21.375], [-10.89, 7.648, 21.594], [-1.354, 6.597, 24.063], [-3.849, 8.877, 24.175], [-6.453, 11.115, 24.217], [-0.907, 1.207, 24.141], [-3.525, 3.571, 24.398], [-5.817, 6.002, 23.924], [-8.503, 8.14, 24.029], [1.16, 4.204, 24.291]]}}], "notes_on_the_results": {"notes": ["in cells 1 and 2 the two interfaces together are rich in the semiconductor's anions, as the search could choose among a face's endings and add atoms; a real contact with fewer to draw on could have another barrier", "in 1 of its 4 cells the two crystals have mixed, so the interface isn't abrupt: the barrier there is that of the mixed layer found, and not of the contact's own crystal and face, and the interface energy includes the heat of that reaction, as far as this thin cell and short search let it go", "the search could add or remove atoms at the chemical potentials given, as if from a reservoir, and the interface energy includes what that gained; had the two crystals been their only source, with pure elements left over or the alloy's proportions shifted, the same cells would give 0.52 J/m², or less if those elements reacted in turn"]}, "run_times": ["structure search with the learned potential PET-MAD, 5 runs (76 to 153 atoms): 413 to 882 s each on 16 vCPUs (AMD EPYC, Intel Xeon).", "r²SCAN relaxation in our DFT code, 4 runs (76 to 148 atoms): 96 to 295 s each on 16 vCPUs (AMD EPYC, Intel Xeon).", "r²SCAN single point in our DFT code (76 atoms): 303 s on 16 vCPUs (AMD EPYC).", "r²SCAN single point in our DFT code, 2 runs (107 to 108 atoms): 176 to 281 s each on 16 vCPUs (AMD EPYC, Intel Xeon).", "r²SCAN single point in our DFT code (148 atoms): 112 s on 60 vCPUs (AMD EPYC)."]}